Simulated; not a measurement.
{"formula": "Ti2TeS6", "space_group": "C2/m", "property": "band gap under pressure", "method": {"name": "r²SCAN+rVV10, from cells of slightly less and more volume with the shape and atoms relaxed, at 0 K", "program": "dft", "known_error": "In our tests of r²SCAN on nine mostly stiff crystals without moments, the gap's dE/d ln V was on average 1.0 eV from the measured one and its dE/dP 7 meV per GPa, though a soft crystal's error per GPa can be many times that."}, "notes": ["The slopes leave out spin–orbit coupling, which can change them."], "caution": "Some of these results are doubtful; see the notes after them.", "structure": {"cell": {"a": 15.708, "b": 3.529, "c": 7.232, "beta": 103.86}, "sites": [["Ti", "4i", 0.3272, 0, 0.6569], ["Te", "2a", 0, 0, 0], ["S", "4i", 0.1703, 0, 0.1054], ["S", "4i", 0.1707, 0, 0.576], ["S", "4i", 0.489, 0, 0.7302]], "relaxed_in": "r²SCAN+rVV10", "starting_structure": "a calculated one from the Alexandria database"}, "values": {"gap_slope_with_pressure_meV_per_GPa": null, "gap_slope_with_log_volume_eV": null, "least_direct_gap_slope_with_log_volume_eV": null, "hydrostatic_bulk_modulus_GPa": null}, "ground_state": {"method": "r²SCAN+rVV10", "program": "dft", "energy_above_hull_meV_per_atom": 64, "band_gap_eV": 0.25, "band_gap_with_spin_orbit_eV": 0.24, "magnetic_order": "none"}, "notes_on_the_results": {"notes": ["Under pressure the cell's shape doesn't follow smoothly, so the numbers that follow may be far off, and don't count as results. With 1% less and more volume (steps of 0.01 in ln V), and the shape and atoms relaxed, the pressure changes by +0.30 and −0.26 GPa, which is a bulk modulus of 27.9 GPa. Each 1% of volume changes a by 0.50%, b by 0.13% and c by 0.52%, and the angles too. The r²SCAN+rVV10 gap changes by −26 meV when squeezed and by +26 meV when stretched, so dE/d ln V is 2.62 eV and dE/dP is −93.7 meV per GPa. The least direct gap changes by −11 meV when squeezed and by +12 meV when stretched, so its dE/d ln V is 1.17 eV and its dE/dP is −42.0 meV per GPa.", "The remaining notes are on the crystal's structure and ground state.", "In r²SCAN+rVV10, a gap as narrow as this crystal's is often half the real one, or less."]}, "run_times": {"this_property": ["r²SCAN+rVV10 relaxation in a fixed cell, 9 runs (9 atoms, 225 k-points): from 7 s (1 step) to 16 s (6 steps) on 16 vCPUs (AMD EPYC), summing to 1.7 min.", "r²SCAN+rVV10 single point with band energies, 3 runs (9 atoms, 135 k-points, bands at 198 k-points): 8 to 10 s each on 16 vCPUs (AMD EPYC), summing to 26 s.", "Together these used 34 vCPU-minutes."]}}